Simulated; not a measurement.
{"formula": "La6As5F", "space_group": "C2/m", "property": "plasma frequency and Fermi velocity", "method": {"name": "r²SCAN+rVV10", "program": "The DFT code and BoltzTraP2 26.3.1", "known_error": "In our tests on 28 metals, its plasma frequencies missed the measured ones by 13% in the median and were mostly too high, most of all in the magnets Fe and FeSn, at 1.7 and 2.6 times the measured."}, "notes": ["BoltzTraP2 interpolated the bands from 183 irreducible k-points. The sums over the Fermi surface are at 300 K, without spin–orbit coupling. The plasma frequency is Drude's, unscreened. All electrons are taken to have one mean free path λ, which isn't calculated. Correlations that make electrons heavier are left out."], "values": {"plasma_frequency_eV": 3.13, "rms_fermi_velocity_1e5_m_per_s": 5.82, "resistivity_times_mean_free_path_1e-16_ohm_m2": 29.6, "lowest_plasma_frequency_eV": 2.93, "highest_plasma_frequency_eV": 3.26, "resistivity_times_mean_free_path_along_best_axis_1e-16_ohm_m2": 27.3, "resistivity_times_mean_free_path_along_worst_axis_1e-16_ohm_m2": 32.7}, "structure": {"cell": {"a": 7.43, "b": 12.86, "c": 7.43, "beta": 109.55}, "sites": [["La", "4i", 0.2494, 0, 0.7524], ["La", "8j", 0.2503, 0.1666, 0.2507], ["As", "2a", 0, 0, 0], ["As", "4g", 0, 0.3315, 0], ["As", "4h", 0, 0.1665, 0.5], ["F", "2d", 0, 0.5, 0.5]], "relaxed_in": "r²SCAN+rVV10", "starting_structure": "a calculated one from the Alexandria database"}, "ground_state": {"method": "r²SCAN+rVV10", "program": "dft", "energy_above_hull_meV_per_atom": 41, "magnetic_order": "none"}, "notes_on_the_results": {"notes": ["The plasma frequency is 3.26 eV along b, 3.20 at 6° from [10−1] and 2.93 at 6° from [101], with a root mean square of 3.13. On their own k-mesh, these sums have 0.31 states per eV and atom at the Fermi level.", "The resistivity times λ is 27.3 × 10⁻¹⁶ Ω m² along b, 29.4 at 19° from a and 32.7 at 19° from the normal to the ab plane, with a harmonic mean of 29.6."]}, "run_times": {"this_property": ["r²SCAN+rVV10 single point with band energies, 3 runs (12 atoms, 135 k-points): from 15 s (bands at 77 k-points) to 37 s (bands at 320 k-points) on 16 vCPUs (AMD EPYC), summing to 71 s.", "BoltzTraP2, band interpolation and Boltzmann transport, 2 runs (12 atoms): 4 s (5 bands, 77 irreducible k-points) and 4 s (4 bands, 183 irreducible k-points) on 4 vCPUs (AMD EPYC).", "Together these used 19 vCPU-minutes."]}}